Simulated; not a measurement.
{"series": "Bilayers of one compound, of MoSi₂N₄'s type, with a centre of inversion", "what_changes": "the compound", "about": "These values are gathered from the members' own records, and the series may have further members that aren't given here. A pair of members is compared in the methods that have both. The methods disagree on it if two put it in opposite orders, each by more than any stated margin, and it's otherwise too close to tell if one is within that margin. Signs are counted likewise. A percentage is null where the mean size is within the margin. Agreement between methods doesn't show that they're right.", "quantities": [{"quantity": "the barrier to sliding out of the lower hollow, in meV per cell"}, {"quantity": "the binding energy, in meV/Å²"}, {"quantity": "the spacing in the lower hollow, in Å", "methods_and_checks": ["Plane-wave PAW DFT in VASP, for free-standing layers with static nuclei, each in its method's own structure. Any values in HSE06 or the RPA are instead single points on the r²SCAN+rVV10 structures. Each layer's type of structure is assumed, and it may never have been made in that form. r²SCAN+rVV10's steps are 10% off measured ones in bilayers and 20% in thicker stacks, for BN and dichalcogenides. It puts MoS₂'s above those of WS₂, MoSe₂ and WSe₂, where the one study of all four puts it lowest. Barriers, binding energies and gaps weren't checked against measurements, and the one wall's width that was is 51% too large. "], "members": [{"member": "Two layers of MoSi₂N₄, antiparallel", "r²SCAN+rVV10": 2.902, "LDA": 2.854}, {"member": "Two layers of WSi₂N₄, antiparallel", "r²SCAN+rVV10": 2.897, "LDA": 2.85}, {"member": "MoSiGeN₄ (N–Ge–N–Mo–N–Si–N from the bottom) on MoSiGeN₄ (N–Si–N–Mo–N–Ge–N from the bottom), antiparallel", "r²SCAN+rVV10": 2.778, "LDA": 2.762}, {"member": "MoSiGeN₄ (N–Si–N–Mo–N–Ge–N from the bottom) on MoSiGeN₄ (N–Ge–N–Mo–N–Si–N from the bottom), antiparallel", "r²SCAN+rVV10": 2.864, "LDA": 2.797}, {"member": "WSiGeN₄ (N–Ge–N–W–N–Si–N from the bottom) on WSiGeN₄ (N–Si–N–W–N–Ge–N from the bottom), antiparallel", "r²SCAN+rVV10": 2.779, "LDA": 2.762}, {"member": "WSiGeN₄ (N–Si–N–W–N–Ge–N from the bottom) on WSiGeN₄ (N–Ge–N–W–N–Si–N from the bottom), antiparallel", "r²SCAN+rVV10": 2.855, "LDA": 2.797}, {"member": "Two layers of MoGe₂N₄, antiparallel", "r²SCAN+rVV10": 2.757, "LDA": 2.726}, {"member": "Two layers of WGe₂N₄, antiparallel", "r²SCAN+rVV10": 2.761, "LDA": 2.728}], "agreement": {"margin": 0.005, "all methods": {"on_each_member's_sign": {"agree": 8, "disagree": 0}, "on_each_pair's_order": {"agree": 24, "disagree": 0, "too_close_to_tell": 4}}, "LDA against r²SCAN+rVV10": {"on_each_member's_sign": {"agree": 8, "disagree": 0}, "on_each_pair's_order": {"agree": 24, "disagree": 0, "too_close_to_tell": 4}, "mean_difference": -0.0396, "mean_absolute_difference_as_percent_of_the_mean_size": 1.4, "mean_absolute_difference_in_changes_between_members_as_percent_of_their_mean_size": 30.9}}}, {"quantity": "the gap in the hollow that is lower in r²SCAN+rVV10, in eV", "methods_and_checks": ["Plane-wave PAW DFT in VASP, for free-standing layers with static nuclei, each in its method's own structure. Any values in HSE06 or the RPA are instead single points on the r²SCAN+rVV10 structures. Each layer's type of structure is assumed, and it may never have been made in that form. r²SCAN+rVV10's steps are 10% off measured ones in bilayers and 20% in thicker stacks, for BN and dichalcogenides. It puts MoS₂'s above those of WS₂, MoSe₂ and WSe₂, where the one study of all four puts it lowest. Barriers, binding energies and gaps weren't checked against measurements, and the one wall's width that was is 51% too large. "], "members": [{"member": "Two layers of MoSi₂N₄, antiparallel", "r²SCAN+rVV10": 1.859, "LDA": 1.689, "HSE06": 2.335}, {"member": "Two layers of WSi₂N₄, antiparallel", "r²SCAN+rVV10": 2.211, "LDA": 2.013, "HSE06": 2.689}, {"member": "MoSiGeN₄ (N–Ge–N–Mo–N–Si–N from the bottom) on MoSiGeN₄ (N–Si–N–Mo–N–Ge–N from the bottom), antiparallel", "r²SCAN+rVV10": 1.35, "LDA": 1.209, "HSE06": 1.772}, {"member": "MoSiGeN₄ (N–Si–N–Mo–N–Ge–N from the bottom) on MoSiGeN₄ (N–Ge–N–Mo–N–Si–N from the bottom), antiparallel", "r²SCAN+rVV10": 1.435, "LDA": 1.296, "HSE06": 1.848}, {"member": "WSiGeN₄ (N–Ge–N–W–N–Si–N from the bottom) on WSiGeN₄ (N–Si–N–W–N–Ge–N from the bottom), antiparallel", "r²SCAN+rVV10": 1.676, "LDA": 1.507, "HSE06": 2.099}, {"member": "WSiGeN₄ (N–Si–N–W–N–Ge–N from the bottom) on WSiGeN₄ (N–Ge–N–W–N–Si–N from the bottom), antiparallel", "r²SCAN+rVV10": 1.762, "LDA": 1.598, "HSE06": 2.173}, {"member": "Two layers of MoGe₂N₄, antiparallel", "r²SCAN+rVV10": 0.993, "LDA": 0.879, "HSE06": 1.344}, {"member": "Two layers of WGe₂N₄, antiparallel", "r²SCAN+rVV10": 1.307, "LDA": 1.169, "HSE06": 1.651}], "agreement": {"margin": 0.02, "all methods": {"on_each_member's_sign": {"agree": 8, "disagree": 0}, "on_each_pair's_order": {"agree": 27, "disagree": 0, "too_close_to_tell": 1}}, "LDA against r²SCAN+rVV10": {"on_each_member's_sign": {"agree": 8, "disagree": 0}, "on_each_pair's_order": {"agree": 28, "disagree": 0}, "mean_difference": -0.154, "mean_absolute_difference_as_percent_of_the_mean_size": 9.8, "mean_absolute_difference_in_changes_between_members_as_percent_of_their_mean_size": 6.7}, "HSE06 against r²SCAN+rVV10": {"on_each_member's_sign": {"agree": 8, "disagree": 0}, "on_each_pair's_order": {"agree": 28, "disagree": 0}, "mean_difference": 0.415, "mean_absolute_difference_as_percent_of_the_mean_size": 26.3, "mean_absolute_difference_in_changes_between_members_as_percent_of_their_mean_size": 12.6}}}]}